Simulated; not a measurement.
{"formula": "SrCu2GeSe4", "space_group": "Pmn2_1", "property": "spin–orbit splittings at the band edges", "method": {"name": "r²SCAN with spin–orbit coupling", "program": "dft", "known_error": "In our tests on 11 semiconductors with no atom heavier than tellurium, r²SCAN's split-off energies were typically 5% under the measured ones (in Carrier and Wei, arXiv:cond-mat/0403409), while its gaps are usually too narrow, and its spin splittings have had only one test against measurement (Sakano et al., arXiv:1205.3005)."}, "notes": ["The bands, and so the gap, were made self-consistent with spin–orbit coupling, with no atom moved.", "Coordinates of k are in the reciprocal axes of the conventional cell.", "The remaining notes are on the crystal's structure and ground state.", "r²SCAN+rVV10 puts Cu's and Ag's filled d levels too high, so such a compound's gap is typically 0.6 to 1.1 eV too narrow, and can close."], "values": {"r²SCAN_gap_without_the_coupling_eV": 0.91, "r²SCAN_gap_with_the_coupling_eV": 0.91, "valence_top_at": "near k = (0.21, 0, 0)", "conduction_bottom_at": "Γ", "valence_spin_splitting_meV": 14, "conduction_spin_splitting_meV": 0, "conduction_spin_splitting_coefficient_α_eV_Å": "under 0.05"}, "structure": {"cell": {"a": 9.042, "b": 6.474, "c": 6.635}, "sites": [["Sr", "2a", 0, 0.2899, 0], ["Cu", "4b", 0.2487, 0.6933, 0.0368], ["Ge", "2a", 0, 0.8033, 0.5138], ["Se", "2a", 0, 0.1627, 0.5624], ["Se", "2a", 0, 0.7834, 0.1539], ["Se", "4b", 0.2021, 0.6439, 0.6795]], "relaxed_in": "r²SCAN+rVV10", "starting_structure": "a calculated one from the Alexandria database"}, "ground_state": {"method": "r²SCAN+rVV10", "program": "dft", "energy_above_hull_meV_per_atom": 80, "magnetic_order": "none"}, "notes_on_the_results": {"notes": ["Without the coupling, neither edge is a threefold level that lies clear of the other bands, so no split-off energy is given.", "Spins at the valence edge: the band's two branches lie 14 meV apart. The edge lies 0.145 Å⁻¹ from Γ, where time reversal makes them meet, and 44 meV higher than the band there. That is more than the splitting, so the edge has been moved by something else, and no linear coefficient describes it. Close to Γ the band's branches part by 2αk, with α of 0.05 eV Å along [1 0 0], under 0.05 along [0 1 0], and next to nothing at right angles to both, which doesn't count as the edge's.", "Spins at the conduction edge: the band's two branches lie within 1 meV of each other. Near Γ they have no splitting that is linear in k, or one with a coefficient under 0.05 eV Å. The fit gives about 0.027, which is too small to be resolved here.", "The remaining notes are on the crystal's structure and ground state.", "Another structure of this formula, one from the Materials Project in space group Ama2, lies 67 meV per atom below the crystal."]}, "run_times": {"this_property": ["r²SCAN single point, 2 runs (16 atoms): 19 s (24 k-points) and 49 s (96 k-points) on 4 vCPUs (Intel Xeon).", "r²SCAN single point with band energies, 2 runs (16 atoms, 72 k-points): 41 s (bands at 24 k-points) and 55 s (bands at 90 k-points) on 16 vCPUs (Intel Xeon).", "r²SCAN single point with band energies (16 atoms, 72 k-points, bands at 8 k-points): 43 s on 4 vCPUs (Intel Xeon).", "r²SCAN+SOC single point with band energies (16 atoms, 36 k-points, with a search for the band edges over many further k-points): 4.0 min on 16 vCPUs (Intel Xeon).", "Together these used 97 vCPU-minutes."]}}